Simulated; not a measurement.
{"fragment": "Ni(Me-amd)2", "formula": "NiC8H18N4", "covered_by": "N(CH3)2*, 4 in the cell, or 2.6 a nm²", "abbreviations": {"Me-amd": "N,N'-dimethylacetamidinate, C4H9N2"}, "face": "NiSi(111)", "about": "Part of a network of reactions for the thermal atomic layer deposition of NiSi on itself. The slab was cut from the crystal at rev-vdW-DF2's lattice (a = 5.156, b = 3.364, c = 5.600 Å), and is 8.2 Å thick, with its lowest 57% of atoms held and Ni and Si outermost. In rev-vdW-DF2 it had the lowest surface energy, by only 1 to 3%, of 39 endings of 9 low-index faces that aren't polar, each in its smallest cell, at chemical potentials midway between those of the film's equilibria with its two neighbouring solids. In rev-vdW-DF2's tests of this slab with Cl, CO and an adatom, a finer k-mesh than the energies' moved an energy of adsorption by up to 0.01 eV (0.8%), a wider cell (where the site was the same) by 0.009 eV (0.7%), and more held layers by 0.03 eV (2.3%), where the percentages are of those energies' mean size.", "method": "Plane-wave PAW DFT in our DFT code. rev-vdW-DF2 made the structures and vibrations, from starts that learned potentials proposed, and r²SCAN+rVV10, optB88-vdW and RPBE are single points on those structures. optB88-vdW is close kin to rev-vdW-DF2, so their agreement shows little. RPBE has no dispersion, so it binds large fragments too weakly, to the slab and to each other. A star marks what is adsorbed. Energies are electronic, with no zero-point energy unless they say so. PET-MAD ran with D3 dispersion. The slab is Ni56Si64, with its lowest 68 atoms held, in a cell of 1.54 nm² by 27.5 Å, with a dipole correction. Its k-mesh is 2×2 shifted for structures and 3×3 shifted for energies, which are extrapolated from a Gaussian smearing of 0.2 eV. Each energy had a search for lower electronic states. rev-vdW-DF2's also tested for a magnet, and the other methods have spin only where it found one. In a bond or a structure the slab's atoms are marked (s) and the layer's (l), and z is from the slab's highest atom under the layer alone. Atoms count as bonded within 1.22 times the sum of their covalent radii plus 0.1 Å, and hollows of different stacking aren't told apart. Wavenumbers are with the slab held still, so by the reduced mass the stretch of a bond to one of its atoms is too low, by up to about half where that atom is much the lighter. The layer is held still too, so the stretch of a heavy atom's bond to one of its light atoms can be several times too low. The layer's copies are spectators, and whatever the equation names is added to them. Every structure has that same count, which stay whole on the slab but are arranged anew, and its energy is taken against the layer alone, as its own search arranged it, which needn't be the lowest way. What is added can squeeze the spectators into the rest of a small cell, which can cost more than on a wide face at this coverage. Only a metal atom that is added, bare or in a complex, may bond to spectators, and not if one of its ligands is their like. Any other bond to one counts as another species, and so as another step. Whether such a layer would form, or last at a process's temperature, isn't tested here.", "the_layer_alone_in_rev-vdW-DF2": {"copies_by_their_bonds": {"N to 1 Si": 4}}, "known_errors": ["Against 9 binding energies of H, O and small molecules on Ru, Rh and Ir, derived from measurements, the mean absolute error was 0.33 eV (29% of the mean size) in rev-vdW-DF2, 0.49 (43%) in r²SCAN+rVV10, 0.33 (29%) in optB88-vdW and 0.29 (25%) in RPBE. In rev-vdW-DF2, all of them were too strong. RPBE's error is mostly that of NH₃ and two alkanes, which it binds too weakly or not at all. In rev-vdW-DF2, 7 differences between them of over 0.2 eV (0.61 on average) were 25% off, and 100% had the right sign. So rev-vdW-DF2 missed our pass mark (0.2 eV and 25%, with differences under 50% off and 85% right in sign). Trends between faces are barely tested. No measured case had a halogen, a precursor or a large ligand, or was on Mo or a compound.", "In all 26 whole reactions that were checked against tabulated enthalpies (of metal halides, carbonyls and RuO₄), all four methods put the way from the gaseous precursor to the film too far uphill, by a mean 1.6 to 1.9 eV a molecule (47% to 57% of the mean size). Their spread doesn't show this error, and how it's shared among the steps is unknown.", "That check is of clean faces. Among spectators only two values were checked, water's binding among O on Ru and CO's barrier to burning among O on Rh (with 0.44 of a layer, against the measured 0.5), and the mean absolute error was 0.18 eV (20% of the mean size) in rev-vdW-DF2, 0.33 (37%) in r²SCAN+rVV10, 0.18 (21%) in optB88-vdW and 0.27 (30%) in RPBE. These are too few for a pass.", "A lower arrangement may exist. A fragment that is no step's reactant has seldom had such a start.", "Of 161 random states and tops on covered faces, a search twice as long from another seed found one lower by over 0.1 eV for 29 (18%), by 1.12 eV at most, and only a higher one for 25. It found one for 1 of the 2 that had none.", "In 14 random cases with no spin in the narrower cells, VASP's r²SCAN+rVV10 gave the saddles' heights over their two ends within 0.008 eV of this program's on average (1.0% of their mean size), and 0.04 eV at worst."], "search": "The learned potential PET-MAD relaxed 56 starts, and then 32 changes to the lowest. The starts brought the free molecule down onto the layer or into a hole in it, or took its poses from the clean face, so a lower form may lie behind a barrier. Some were set aside, as it broke up (3 starts). Another learned potential relaxed the lowest again. DFT relaxed 3 of the proposed structures.", "reaction": "Ni(Me-amd)2(g) → Ni(Me-amd)2*", "its_energy_eV": {"covered": {"rev-vdW-DF2": -3.05, "r²SCAN+rVV10": -3.48, "optB88-vdW": -3.26, "RPBE": 0.83, "range": "4.31 eV, 162% of their mean size (0.43 eV without RPBE)", "signs": "differ, but only by RPBE's"}, "clean": {"rev-vdW-DF2": -4.87, "r²SCAN+rVV10": -5.34, "optB88-vdW": -4.96, "RPBE": -2.36}}, "rise_from_the_clean_face_eV": {"rev-vdW-DF2": 1.82, "r²SCAN+rVV10": 1.85, "optB88-vdW": 1.7, "RPBE": 3.18, "range": "1.48 eV, 69% of their mean size (0.15 eV without RPBE)", "signs": "agree"}, "entrance": "PET-MAD pressed the molecule through the layer onto the slab and lifted it off in several ways, and DFT relaxed only the highest point of the lowest one or two, with the height of its centre held and springs that keep its bonds from stretching far, which can raise it. A point whose layer then moved by over 0.8 Å is passed over, so the easiest way in may be lower. It lay 5.5 Å from the slab, and at -0.18 eV against the free molecule in rev-vdW-DF2. So no clear barrier over the gas was seen, but the potential may hide one further in. The layer moved by up to 0.5 Å in that relaxation, so a point further in may lie higher.", "in_rev-vdW-DF2": {"bonded": "Ni to 2 Ni and 3 Si; N to 1 Ni; N to 1 Si (×2)", "bonded_on_the_clean_face": "Ni to 3 Si; N to 1 Si (×2)", "bonds_to_the_slab_Å": {"Ni1–Si(s)": [2.15, 2.25, 2.34], "Ni1–Ni(s)": [2.54, 2.56], "N6–Ni(s)": [2.02], "N12–Si(s)": [1.87], "N21–Si(s)": [1.89]}, "own_bonds_Å": {"C2–N6": 1.45, "N6–C7": 1.31, "C7–C8": 1.5, "C7–N12": 1.38, "N12–C13": 1.46, "C17–N21": 1.46, "N21–C22": 1.36, "C22–C23": 1.51, "Ni1–N27": 1.9, "C22–N27": 1.31, "N27–C28": 1.45}, "bader_charge_e": -1.46, "bader_charges_e": {"Ni1": -0.15, "C2": 0.33, "N6": -1.13, "C7": 1.0, "C8": 0.02, "N12": -1.35, "C13": 0.32, "C17": 0.34, "N21": -1.35, "C22": 1.03, "C23": 0.01, "N27": -1.13, "C28": 0.34}, "work_function_eV": {"the_layer_alone": 3.89, "with_it": 2.91}, "to_the_nearest_spectators_Å": ["H18–H(l) 1.93", "H3–C(l) 2.33", "H30–H(l) 2.33"], "structure_Å": "Ni1 0.00 0.00 0.78; C2 1.14 -3.65 2.49; H3 1.81 -4.42 2.08; H4 1.23 -3.64 3.59; H5 0.13 -3.99 2.24; N6 1.36 -2.37 1.86; C7 1.99 -1.38 2.45; C8 2.62 -1.46 3.81; H9 2.12 -0.79 4.52; H10 3.67 -1.13 3.74; H11 2.61 -2.47 4.21; N12 2.11 -0.19 1.75; C13 2.73 0.96 2.40; H14 3.82 0.82 2.54; H15 2.60 1.84 1.75; H16 2.27 1.18 3.38; C17 -1.96 -2.91 3.01; H18 -1.97 -3.75 2.31; H19 -2.88 -2.95 3.59; H20 -1.12 -3.03 3.70; N21 -1.82 -1.68 2.24; C22 -1.55 -0.57 2.98; C23 -2.01 -0.50 4.41; H24 -1.21 -0.82 5.10; H25 -2.27 0.53 4.68; H26 -2.89 -1.13 4.59; N27 -0.85 0.39 2.44; C28 -0.57 1.61 3.18; H29 -0.04 2.30 2.51; H30 -1.49 2.12 3.52; H31 0.06 1.43 4.07; Ni(s) 0.46 -0.09 -1.71; Si(s) -0.69 1.58 -0.51; Si(s) -1.48 -1.64 0.38; Ni(s) 0.82 -2.26 -0.09; Si(s) 2.13 -0.35 -0.11; H(l) -1.62 -5.61 2.69; C(l) 4.08 -4.88 2.31; H(l) -3.21 1.72 2.00"}, "notes_on_the_results": {"doubts": ["Ni(Me-amd)2*, with the layer, moves an atom of the slab by about 0.92 Å, so it doesn't simply lie on the face as that was cut."]}, "run_times": ["a search for a fragment's layers with the learned potential PET-MAD (228 atoms): 10,190 s on 16 vCPUs (Intel Xeon).", "anneals by molecular dynamics, and relaxations with a learned potential, and not DFT (156 atoms): 132 s on one shared H100.", "relaxations with a learned potential, and not DFT, 2 runs (156 to 187 atoms): 2 to 4 s each on one shared H100.", "rev-vdW-DF2 relaxation of a slab in our DFT code, 8 runs (156 to 187 atoms): 321 to 933 s each on 16 vCPUs (AMD EPYC, Intel Xeon).", "rev-vdW-DF2 single point on a slab in our DFT code, with a search for lower electronic states, 5 runs (156 to 187 atoms): 59 to 807 s each on 16 vCPUs (AMD EPYC, Intel Xeon).", "a search for a fragment's poses with the learned potential PET-MAD (151 atoms): 2,340 s on 16 vCPUs (Intel Xeon).", "a search for a fragment's poses among spectators with the learned potential PET-MAD (187 atoms): 3,908 s on 16 vCPUs (Intel Xeon).", "r²SCAN+rVV10 single point on a slab in our DFT code, with a search for lower electronic states, 4 runs (156 to 187 atoms): 366 to 653 s each on 16 vCPUs (AMD EPYC, Intel Xeon).", "optB88-vdW single point on a slab in our DFT code, with a search for lower electronic states, 4 runs (156 to 187 atoms): 97 to 328 s each on 16 vCPUs (AMD EPYC, Intel Xeon).", "RPBE single point on a slab in our DFT code, with a search for lower electronic states, 4 runs (156 to 187 atoms): 94 to 213 s each on 16 vCPUs (AMD EPYC, Intel Xeon).", "rev-vdW-DF2 force constants of an adsorbate by finite differences in our DFT code, 6 runs (187 atoms): 911 to 2,959 s each on 16 vCPUs (AMD EPYC, Intel Xeon).", "rev-vdW-DF2 relaxation with a molecule's height held in our DFT code, with the learned potential PET-MAD choosing the steps, 2 runs (187 atoms): 969 to 994 s each on 16 vCPUs (AMD EPYC, Intel Xeon).", "a run of our DFT code that needed more memory, 2 runs (156 to 187 atoms): 302 to 349 s each on 16 vCPUs (AMD EPYC).", "rev-vdW-DF2 single point on a slab in our DFT code, with a search for lower electronic states, 2 runs (156 to 187 atoms): 511 to 674 s each on 32 vCPUs (AMD EPYC, Intel Xeon)."]}